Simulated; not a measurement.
{"formula": "Bi2SeS2", "space_group": "R-3m", "property": "Seebeck coefficient against doping and temperature", "of": {"carriers": "electrons"}, "method": {"name": "Boltzmann equation at a constant relaxation time, on r²SCAN's bands with spin–orbit coupling and without rVV10", "program": "The DFT code and BoltzTraP2 26.3.1", "known_error": "In our tests on 18 doped crystals with gaps under 1 eV in r²SCAN, it missed 76 measured coefficients by 24 μV/K in the median, and nine in ten by under 100. Our checks add no k-points between the lines that a note describes, so a value can occasionally be off by several times what they show, above all where many bands cross near an edge, as in a supercell."}, "notes": ["The undoped values hang on the gap, and the coefficient above all on the assumption that electrons and holes have the same relaxation time. At 300 K they hold only for a perfect crystal, since a real one's defects can outnumber so few carriers.", "Each mass is that of one parabolic band with as many electrons and the same conductivity or Seebeck coefficient. Those are of the electrons alone, and count the undoped crystal's own among them.", "While one sign of carrier conducts, the coefficient depends on how the relaxation time changes with energy, and not on its length. The second set of values has scattering in proportion to the density of states, which in doped crystals missed measurements by more, nearly always falling short, and sometimes had the wrong sign.", "The highest power factor is sought among the dopings of 10¹⁷ to 10²¹ per cm³ that give the coefficient the carriers' own sign, and leave the Fermi level within 0.5 eV of the gap.", "Doping only moves the Fermi level in the static crystal's bands, which is crude at 10²¹ per cm³. Phonon drag and polarons are left out, and whether the crystal can be so doped or so heated isn't calculated.", "The remaining notes are on the crystal's structure and ground state.", "The ground state's two gaps alone don't show whether spin–orbit coupling has inverted the bands.", "Without spin–orbit coupling, the gap in r²SCAN+rVV10 of a compound of Pb, Bi or Po can be far wider than the real one, as it is in PbTe and Bi₂Te₃.", "With spin–orbit coupling a gap in r²SCAN+rVV10 is usually too narrow, unless the bands are inverted, so it needn't be nearer the real one than the gap without."], "caution": "Some of these results are doubtful; see the notes after them.", "values": {"net_doping_per_cm3": [1e+18, 1e+19, 1e+20, 1e+21], "seebeck_coefficient_microvolt_per_K": {"300 K": [-325, -151, -52, null], "600 K": [-287, -241, -94, null], "900 K": [-111, -193, -129, null]}, "seebeck_coefficient_with_scattering_by_density_of_states_microvolt_per_K": {"300 K": [-262, -90, -21, null], "600 K": [-314, -167, -42, null], "900 K": [-229, -194, -69, null]}, "seebeck_coefficient_by_axis_microvolt_per_K": {"a": {"300 K": [-326, -153, -53, null], "600 K": [-314, -244, -96, null], "900 K": [-160, -216, -130, null]}, "c": {"300 K": [-304, -123, 30, null], "600 K": [111, -167, -9, null], "900 K": [391, 223, -71, null]}}, "conductivity_over_relaxation_time_1e18_per_ohm_m_s": {"300 K": [0.13, 1.2, 8.5, null], "600 K": [0.18, 1.0, 7.8, null], "900 K": [0.93, 1.3, 7.1, null]}, "conductivity_over_relaxation_time_by_axis_1e18_per_ohm_m_s": {"a": {"300 K": [0.19, 1.8, 12, null], "600 K": [0.25, 1.5, 12, null], "900 K": [1.3, 1.9, 11, null]}, "c": {"300 K": [0.023, 0.19, 0.45, null], "600 K": [0.035, 0.12, 0.4, null], "900 K": [0.25, 0.21, 0.38, null]}}, "undoped_seebeck_coefficient_microvolt_per_K": {"300 K": -380, "600 K": -168, "900 K": -96}, "undoped_seebeck_coefficient_with_scattering_by_density_of_states_microvolt_per_K": {"300 K": -675, "600 K": -348, "900 K": -233}, "undoped_seebeck_coefficient_by_axis_microvolt_per_K": {"a": {"300 K": -439, "600 K": -224, "900 K": -148}, "c": {"300 K": 192, "600 K": 360, "900 K": 406}}, "undoped_conductivity_over_relaxation_time_1e18_per_ohm_m_s": {"300 K": 0.00068, "600 K": 0.13, "900 K": 0.9}, "undoped_conductivity_over_relaxation_time_by_axis_1e18_per_ohm_m_s": {"a": {"300 K": 0.00092, "600 K": 0.17, "900 K": 1.2}, "c": {"300 K": 0.00019, "600 K": 0.036, "900 K": 0.26}}, "undoped_carriers_of_each_sign_per_cm3": {"300 K": 3900000000000000.0, "600 K": 8.9e+17, "900 K": 7.7e+18}, "fermi_level_above_the_conduction_band_bottom_eV": {"300 K": [-0.03, 0.05, 0.21, null], "600 K": [-0.11, 0.0, 0.19, null], "900 K": [-0.09, -0.04, 0.16, null]}, "conductivity_mass_in_electron_masses": {"300 K": [0.21, 0.23, 0.33, null], "600 K": [0.26, 0.27, 0.36, null], "900 K": [0.32, 0.33, 0.4, null]}, "seebeck_mass_in_electron_masses": {"300 K": [0.27, 0.29, 0.38, null], "600 K": [0.31, 0.32, 0.36, null], "900 K": [0.34, 0.34, 0.36, null]}, "highest_power_factor_over_relaxation_time_1e10_W_per_m_K2_s": {"300 K": 2.9, "600 K": 8.0, "900 K": 12}, "doping_at_that_power_factor_per_cm3": {"300 K": 2e+19, "600 K": 4e+19, "900 K": 8e+19}, "seebeck_coefficient_at_that_power_factor_microvolt_per_K": {"300 K": -111, "600 K": -142, "900 K": -146}, "gap_of_these_bands_eV": 0.4}, "structure": {"cell": {"a": 4.065, "c": 28.455}, "sites": [["Bi", "6c", 0, 0, 0.4027], ["Se", "3a", 0, 0, 0], ["S", "6c", 0, 0, 0.2147]], "relaxed_in": "r²SCAN+rVV10", "starting_structure": "a calculated one from the Alexandria database"}, "ground_state": {"method": "r²SCAN+rVV10", "program": "dft", "energy_above_hull_meV_per_atom": 42, "magnetic_order": "none"}, "notes_on_the_results": {"notes": ["The undoped crystal's own electrons and holes change the coefficient by 10 μV/K or more up to 10¹⁸ per cm³ at 600 K and up to 10¹⁹ at 900 K, and the second set's often at heavier doping and lower temperature too. Those values hang on the gap, and on giving electrons and holes the same relaxation time. r²SCAN usually makes a gap too narrow. HSE06 gives these bands a gap of 0.62 eV.", "The bands have a gap of 0.40 eV, against a gap of 1.09 eV without spin–orbit coupling.", "Within 0.3 eV of their bottom, the conduction bands have minima at Γ (one valley).", "The sums count the calculated bands' states within 1.2 eV of the band edges, with BoltzTraP2's limit on the Fermi function's argument (fd._FD_XMAX) set to 60. For the second set, our script finds the mean squared velocity at each energy in bins of 0.005 meV, on up to eight randomly shifted k-meshes.", "BoltzTraP2 interpolated the bands from 1,440 k-points that symmetry leaves distinct, and misses further points near the edges by about 1 meV. The crystal's lattice planes lie up to 9.5 Å apart, so each k-point near a band edge was put on a line of 16 across the zone, at right angles to those planes. As a check, the sums were repeated with lines of half as many, and with a Fourier series that is smoother from one line to the next, each time with other random shifts. That changes the given tables of Seebeck coefficients and conductivities by 1% or less, with a coefficient's size taken as at least 86 μV/K and at most 500.", "A null Seebeck coefficient at one doping is where the Fermi level would lie over 0.5 eV beyond the gap, which wasn't calculated.", "The values without an axis are for grains of all orientations side by side. It can conduct under 5% as well along c as it does at best, so the coefficient there is of little use, and a few carriers of the other sign can set it."]}, "run_times": {"this_property": ["r²SCAN single point, 2 runs (5 atoms): 5 s (100 k-points) and 5 s (392 k-points) on 4 vCPUs.", "r²SCAN single point with band energies, 2 runs (5 atoms, 100 k-points): 4 s (bands at 15 k-points) and 5 s (bands at 59 k-points) on 4 vCPUs (AMD EPYC).", "r²SCAN+SOC single point with band energies, 3 runs (5 atoms, 100 k-points): from 9 s (bands at 48 k-points) to 12 s (bands at 155 k-points) on 16 vCPUs (AMD EPYC), summing to 30 s.", "r²SCAN+SOC single point with band energies, 5 runs (5 atoms, 100 k-points): from 47 s to 3.0 min (both of those: bands at 245 k-points) on 4 vCPUs (Intel Xeon), summing to 8.4 min.", "BoltzTraP2, band interpolation and Boltzmann transport, 3 runs (5 atoms, 4 bands): from 19 s (728 irreducible k-points) to 25 s (1,440 irreducible k-points) on 4 vCPUs (AMD EPYC), summing to 66 s.", "BoltzTraP2, band interpolation and search for valleys (5 atoms, 4 bands, 222 irreducible k-points): 5 s on 4 vCPUs (AMD EPYC).", "Together these used 48 vCPU-minutes."]}}